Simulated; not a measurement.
{"formula": "ZnPtF6", "space_group": "P-31c", "property": "band gap", "method": {"name": "HSE06, without phonons or spin–orbit coupling, but for the values that name the coupling", "program": "dft", "known_error": "We have no test on such crystals, and in our tests on nine compounds of Pd, Pt or Ir without moments, none an oxide, fluoride or chloride, HSE06 missed the measured gap by 0.3 eV on average, either way."}, "notes": ["If this gap lies between the filled and the empty d levels of Pt, excitations within that shell can absorb light far below it.", "HSE06's band edges were sought on its k-mesh, at points where the ground state's bands lie at or near their edges, and where its own levels pointed to a narrower gap. So a place that symmetry doesn't fix is usually taken from those bands, and is only rough.", "The change that spin–orbit coupling makes to the gap is from HSE06 made self-consistent with it.", "Coordinates of k are in the reciprocal axes of the conventional cell."], "caution": "The crystal's structure or ground state is in some doubt; see the notes after the results.", "structure": {"cell": {"a": 4.908, "c": 9.3}, "sites": [["Zn", "2c", "1/3", "2/3", 0.25], ["Pt", "2b", 0, 0, 0], ["F", "12i", 0.0086, 0.3262, 0.1223]], "relaxed_in": "r²SCAN", "starting_structure": "a calculated one from the Alexandria database"}, "values": {"band_gap_eV": 4.34, "gap_type": "indirect, but nearly direct", "valence_top_at": "near k = (0.67, −0.33, 0.07)", "conduction_bottom_at": "M", "least_direct_gap_eV": 4.35, "least_direct_gap_at": "M", "band_gap_with_spin_orbit_eV": 4.15, "gap_type_with_spin_orbit": "indirect", "least_direct_gap_with_spin_orbit_eV": 4.24}, "ground_state": {"method": "r²SCAN", "program": "dft", "energy_above_hull_meV_per_atom": 5, "band_gap_eV": 2.68, "band_gap_with_spin_orbit_eV": 2.47, "magnetic_order": "none"}, "notes_on_the_results": {"notes": ["The remaining notes are on the crystal's structure and ground state.", "The crystal lies 5 meV per atom above another structure of this formula, a measured one (COD 1536605) in space group R-3."]}, "run_times": {"this_property": ["HSE06 single point with band energies, 2 runs (16 atoms): 13 s (32 k-points, bands at 1 k-point) and 29 s (75 k-points, bands at 5 k-points) on 16 vCPUs (AMD EPYC).", "HSE06+SOC single point with band energies (16 atoms, 32 k-points, bands at 1 k-point): 1.9 min on 16 vCPUs (AMD EPYC).", "Together these used 42 vCPU-minutes."]}}